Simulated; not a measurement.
{"series": "Core levels of the products of the adsorption of the hydrogen halides on amorphous Si₂N₂O with 1.7 NH₂, 3.4 OH and 3.4 NH per nm²", "what_changes": "the halogen", "about": "These values are gathered from the members' own records, and the series may have further members that aren't given here. A pair of members is compared in the methods that have both. The methods disagree on it if two put it in opposite orders, each by more than any stated margin, and it's otherwise too close to tell if one is within that margin. Signs are counted likewise. A percentage is null where the mean size is within the margin. Agreement between methods doesn't show that they're right.", "quantities": [{"quantity": "shift of the named atom's line from the free molecule's, in eV", "methods_and_checks": ["Plane-wave PAW DFT in VASP 6.6.1, as the difference of total energies with and without a core hole, corrected on a surface for the hole's periodic images. Each functional takes the same structure, which r²SCAN+rVV10 in our DFT code relaxed, mostly from a learned potential's proposal. Each element's binding energies are tied to one measured line, so the functionals' agreement on their size shows little, and it's their changes between members that test them. The runs have a frozen core, and on our test molecules r²SCAN's 2p shifts of Al, Si, P and S were on average 6 to 7% larger than all-electron PySCF's, by up to 0.6 eV, and some metals' were off by as large a share or more. A small shift whose initial- and final-state parts nearly cancel can be off by a larger one. A member with unlike atoms of an element gives the sort that its note names. Unless the quantity names an element, that atom can be of another element from one member to the next, as the one that binds comes first. Outside metals each face has its own zero, its vacuum level, so a change of binding energy between faces includes that of their potentials, and spectra wouldn't show it as it stands. Members can differ in their site and coverage, and their own records have the known errors."], "members": [{"member": "HCl", "note": "2p3/2 of Cl (which has no bond to the surface); counted from free HCl's Cl bonded to H; its sort is unchecked against measurements", "r²SCAN": -5.41, "HSE06": -5.48, "PBEsol": -5.31}, {"member": "HBr", "note": "3d5/2 of Br (which has no bond to the surface); counted from free HBr's Br bonded to H; its sort is unchecked against measurements", "r²SCAN": -4.98, "HSE06": -5.02, "PBEsol": -4.87}], "agreement": {"margin": 0.1, "all methods": {"on_each_member's_sign": {"agree": 2, "disagree": 0}, "on_each_pair's_order": {"agree": 1, "disagree": 0}}, "HSE06 against r²SCAN": {"on_each_member's_sign": {"agree": 2, "disagree": 0}, "on_each_pair's_order": {"agree": 1, "disagree": 0}, "mean_difference": -0.055, "mean_absolute_difference_as_percent_of_the_mean_size": 1.1, "mean_absolute_difference_in_changes_between_members_as_percent_of_their_mean_size": 7.0}, "PBEsol against r²SCAN": {"on_each_member's_sign": {"agree": 2, "disagree": 0}, "on_each_pair's_order": {"agree": 1, "disagree": 0}, "mean_difference": 0.105, "mean_absolute_difference_as_percent_of_the_mean_size": 2.0, "mean_absolute_difference_in_changes_between_members_as_percent_of_their_mean_size": 2.3}}}, {"quantity": "shift from the substrate's own line, of a surface atom that the species has changed, in eV", "methods_and_checks": ["Plane-wave PAW DFT in VASP 6.6.1, as the difference of total energies with and without a core hole, corrected on a surface for the hole's periodic images. Each functional takes the same structure, which r²SCAN+rVV10 in our DFT code relaxed, mostly from a learned potential's proposal. Each element's binding energies are tied to one measured line, so the functionals' agreement on their size shows little, and it's their changes between members that test them. The runs have a frozen core, and on our test molecules r²SCAN's 2p shifts of Al, Si, P and S were on average 6 to 7% larger than all-electron PySCF's, by up to 0.6 eV, and some metals' were off by as large a share or more. A small shift whose initial- and final-state parts nearly cancel can be off by a larger one. A member with unlike atoms of an element gives the sort that its note names. Unless the quantity names an element, that atom can be of another element from one member to the next, as the one that binds comes first. Outside metals each face has its own zero, its vacuum level, so a change of binding energy between faces includes that of their potentials, and spectra wouldn't show it as it stands. Members can differ in their site and coverage, and their own records have the known errors."], "members": [{"member": "HCl", "note": "1s of surface N bonded to 2 H and 2 Si; its sort is unchecked against measurements", "r²SCAN": 1.95, "HSE06": 1.99, "PBEsol": 1.81}, {"member": "HBr", "note": "1s of surface N bonded to 2 H and 2 Si; its sort is unchecked against measurements", "r²SCAN": 1.99, "HSE06": 2.02, "PBEsol": 1.84}], "agreement": {"margin": 0.1, "all methods": {"on_each_member's_sign": {"agree": 2, "disagree": 0}, "on_each_pair's_order": {"agree": 0, "disagree": 0, "too_close_to_tell": 1}}, "HSE06 against r²SCAN": {"on_each_member's_sign": {"agree": 2, "disagree": 0}, "on_each_pair's_order": {"agree": 0, "disagree": 0, "too_close_to_tell": 1}, "mean_difference": 0.035, "mean_absolute_difference_as_percent_of_the_mean_size": 1.8, "mean_absolute_difference_in_changes_between_members_as_percent_of_their_mean_size": null}, "PBEsol against r²SCAN": {"on_each_member's_sign": {"agree": 2, "disagree": 0}, "on_each_pair's_order": {"agree": 0, "disagree": 0, "too_close_to_tell": 1}, "mean_difference": -0.145, "mean_absolute_difference_as_percent_of_the_mean_size": 7.4, "mean_absolute_difference_in_changes_between_members_as_percent_of_their_mean_size": null}}}]}